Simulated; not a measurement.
{"formula": "BaLaBiNiO6", "space_group": "P1", "property": "magnetic ground state among collinear orders", "method": {"name": "r²SCAN+U (U = 2.4 eV on Ni)", "program": "dft", "known_error": "On oxides and halides with a U in our tests, it told rightly whether a magnet has a net moment or is an antiferromagnet in 158 of 184, missed measured ordered moments by 0.3 μB on average, and gave an order to 10 of 11 that really have none. Its competing phases and elements may have used one too. Put on one zero, their energies agreed within 0.13 meV per atom in nine of ten, but about one magnetic run in fifty ended in another state."}, "notes": ["The moments are spins alone, and a site's is that within a sphere whose radius is about 0.4 of its atom's shortest bond.", "The values with spin–orbit coupling rest on a further run, with no atom moved and the spins started along c. All the others leave it out.", "In our tests on oxides of divalent Mn or Ni, the gap in r²SCAN with a U was mostly too narrow, by up to 1.8 eV."], "caution": "Some of these results are doubtful; see the notes after them.", "values": {"magnetic_order": "antiferromagnetic", "kind_of_order_is_decided_in_this_method": true, "net_moment_μB_per_formula_unit": 0.0, "site_moments_μB": {"Ni": [1.67, -1.67]}, "with_spin_orbit": {"sizes_of_spin_moments_μB": {"Ni": 1.67}}, "without_it_on_the_same_k_points": {"sizes_of_spin_moments_μB": {"Ni": 1.67}}, "list_of_orders": [{"order": "the ground state's order (spins opposed in 3/5 of the Ni–Ni pairs at 5.80 Å and all at 5.85 Å)", "energy_meV_per_magnetic_atom": -29}, {"order": "spins opposed in 4/5 of the Ni–Ni pairs at 5.80 Å and none at 5.85 Å", "energy_meV_per_magnetic_atom": -26}, {"order": "spins opposed in 3/5 of the Ni–Ni pairs at 5.80 Å and none at 5.85 Å", "energy_meV_per_magnetic_atom": -19.6}, {"order": "spins opposed in 2/5 of the Ni–Ni pairs at 5.80 Å and all at 5.85 Å", "energy_meV_per_magnetic_atom": -15.7}, {"order": "parallel spins", "energy_meV_per_magnetic_atom": 0}]}, "structure": {"cell": {"a": 5.783, "b": 5.785, "c": 5.802, "alpha": 119.53, "beta": 119.63, "gamma": 90.36}, "sites": [["Ba", "1a", 0, 0, 0], ["La", "1a", 0.4877, 0.5181, 0.0034], ["Bi", "1a", 0.7516, 0.2515, 0.5027], ["Ni", "1a", 0.2499, 0.7521, 0.5026], ["O", "1a", 0.0493, 0.4485, 0.4939], ["O", "1a", 0.0517, 0.5197, 0.0062], ["O", "1a", 0.4772, 0.9534, 0.9995], ["O", "1a", 0.4914, 0.0972, 0.5899], ["O", "1a", 0.5337, 0.5333, 0.4648], ["O", "1a", 0.9302, 0.9258, 0.462]], "relaxed_in": "r²SCAN+U (U = 2.4 eV on Ni)", "starting_structure": "a calculated one from the Alexandria database"}, "ground_state": {"method": "r²SCAN+U", "program": "dft", "energy_above_hull_meV_per_atom": 33}, "notes_on_the_results": {"notes": ["By their coarse meshes of k-points, the list's energies can be several meV off.", "The crystal's relaxation began in space group Cm with 10 atoms in the primitive cell, and didn't keep that symmetry.", "Spins are parallel out to 5.78 Å, and opposed in all of the Ni–Ni pairs at 5.80 Å and in all at 5.83 Å. The spins form alternating (001) layers, 4.1 Å apart.", "This is the lowest state found from seven collinear starts. The list's distances and energies, per Ni, are from rougher runs with fewer k-points, on the structure to which parallel spins first relaxed. With the two compared states relaxed and with the full k-points, this state lies 32 meV per Ni below parallel spins. The list leaves out the state without moments, which lies at +1815.", "Parallel spins gain 17.4 meV per Ni by a distortion that changes the crystal's symmetry, to which an opposed order led, and the comparison allows for that."]}}